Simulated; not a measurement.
{"series": "Core levels after adsorption of ammonia and the methylamines on hydroxylated anatase TiO₂(001), with 4.7 terminal OH per nm²", "what_changes": "the number of methyl groups", "about": "These values are gathered from the members' own records, and the series may have further members that aren't given here. A pair of members is compared in the methods that have both. The methods disagree on it if two put it in opposite orders, each by more than any stated margin, and it's otherwise too close to tell if one is within that margin. Signs are counted likewise. A percentage is null where the mean size is within the margin. Agreement between methods doesn't show that they're right.", "quantities": [{"quantity": "N 1s binding energy from the clean face's vacuum level, in eV", "methods_and_checks": ["Plane-wave PAW DFT in VASP 6.6.1, as the difference of total energies with and without a core hole, corrected on a surface for the hole's periodic images. Each functional takes the same structure, which r²SCAN+rVV10 in our DFT code relaxed, mostly from a learned potential's proposal. Each element's binding energies are tied to one measured line, so the functionals' agreement on their size shows little, and it's their changes between members that test them. The runs have a frozen core, and on our test molecules r²SCAN's 2p shifts of Al, Si, P and S were on average 6 to 7% larger than all-electron PySCF's, by up to 0.6 eV, and some metals' were off by as large a share or more. A small shift whose initial- and final-state parts nearly cancel can be off by a larger one. A member with unlike atoms of an element gives the sort that its note names. Unless the quantity names an element, that atom can be of another element from one member to the next, as the one that binds comes first. Outside metals each face has its own zero, its vacuum level, so a change of binding energy between faces includes that of their potentials, and spectra wouldn't show it as it stands. Members can differ in their site and coverage, and their own records have the known errors."], "members": [{"member": "NH3", "note": "1s of N in NH3, bonded to 3 H, and to Ti of the surface", "r²SCAN": 405.87, "HSE06": 405.99, "PBEsol": 405.76}, {"member": "HNMe2", "note": "1s of N in HNMe2, bonded to H and 2 C, and to Ti of the surface", "r²SCAN": 405.45, "HSE06": 405.59, "PBEsol": 405.49}], "agreement": {"margin": 0.1, "all methods": {"on_each_member's_sign": {"agree": 2, "disagree": 0}, "on_each_pair's_order": {"agree": 1, "disagree": 0}}, "HSE06 against r²SCAN": {"on_each_member's_sign": {"agree": 2, "disagree": 0}, "on_each_pair's_order": {"agree": 1, "disagree": 0}, "mean_difference": 0.13, "mean_absolute_difference_as_percent_of_the_mean_size": 0.0, "mean_absolute_difference_in_changes_between_members_as_percent_of_their_mean_size": 4.8}, "PBEsol against r²SCAN": {"on_each_member's_sign": {"agree": 2, "disagree": 0}, "on_each_pair's_order": {"agree": 1, "disagree": 0}, "mean_difference": -0.035, "mean_absolute_difference_as_percent_of_the_mean_size": 0.0, "mean_absolute_difference_in_changes_between_members_as_percent_of_their_mean_size": 35.7}}}, {"quantity": "shift of the named atom's line from the free molecule's, in eV", "methods_and_checks": ["Plane-wave PAW DFT in VASP 6.6.1, as the difference of total energies with and without a core hole, corrected on a surface for the hole's periodic images. Each functional takes the same structure, which r²SCAN+rVV10 in our DFT code relaxed, mostly from a learned potential's proposal. Each element's binding energies are tied to one measured line, so the functionals' agreement on their size shows little, and it's their changes between members that test them. The runs have a frozen core, and on our test molecules r²SCAN's 2p shifts of Al, Si, P and S were on average 6 to 7% larger than all-electron PySCF's, by up to 0.6 eV, and some metals' were off by as large a share or more. A small shift whose initial- and final-state parts nearly cancel can be off by a larger one. A member with unlike atoms of an element gives the sort that its note names. Unless the quantity names an element, that atom can be of another element from one member to the next, as the one that binds comes first. Outside metals each face has its own zero, its vacuum level, so a change of binding energy between faces includes that of their potentials, and spectra wouldn't show it as it stands. Members can differ in their site and coverage, and their own records have the known errors."], "members": [{"member": "NH3", "note": "1s of N in NH3, bonded to 3 H, and to Ti of the surface; counted from free NH3's N bonded to 3 H", "r²SCAN": 0.35, "HSE06": 0.47, "PBEsol": 0.24}, {"member": "HNMe2", "note": "1s of N in HNMe2, bonded to H and 2 C, and to Ti of the surface; counted from free HNMe2's N bonded to H and 2 C", "r²SCAN": 0.59, "HSE06": 0.71, "PBEsol": 0.52}], "agreement": {"margin": 0.1, "all methods": {"on_each_member's_sign": {"agree": 2, "disagree": 0}, "on_each_pair's_order": {"agree": 1, "disagree": 0}}, "HSE06 against r²SCAN": {"on_each_member's_sign": {"agree": 2, "disagree": 0}, "on_each_pair's_order": {"agree": 1, "disagree": 0}, "mean_difference": 0.12, "mean_absolute_difference_as_percent_of_the_mean_size": 25.5, "mean_absolute_difference_in_changes_between_members_as_percent_of_their_mean_size": 0.0}, "PBEsol against r²SCAN": {"on_each_member's_sign": {"agree": 2, "disagree": 0}, "on_each_pair's_order": {"agree": 1, "disagree": 0}, "mean_difference": -0.09, "mean_absolute_difference_as_percent_of_the_mean_size": 19.1, "mean_absolute_difference_in_changes_between_members_as_percent_of_their_mean_size": 16.7}}}, {"quantity": "shift from the substrate's own line, of a surface atom that the species has changed, in eV", "methods_and_checks": ["Plane-wave PAW DFT in VASP 6.6.1, as the difference of total energies with and without a core hole, corrected on a surface for the hole's periodic images. Each functional takes the same structure, which r²SCAN+rVV10 in our DFT code relaxed, mostly from a learned potential's proposal. Each element's binding energies are tied to one measured line, so the functionals' agreement on their size shows little, and it's their changes between members that test them. The runs have a frozen core, and on our test molecules r²SCAN's 2p shifts of Al, Si, P and S were on average 6 to 7% larger than all-electron PySCF's, by up to 0.6 eV, and some metals' were off by as large a share or more. A small shift whose initial- and final-state parts nearly cancel can be off by a larger one. A member with unlike atoms of an element gives the sort that its note names. Unless the quantity names an element, that atom can be of another element from one member to the next, as the one that binds comes first. Outside metals each face has its own zero, its vacuum level, so a change of binding energy between faces includes that of their potentials, and spectra wouldn't show it as it stands. Members can differ in their site and coverage, and their own records have the known errors."], "members": [{"member": "NH3", "note": "2p3/2 of surface Ti bonded to 5 O, and to N of the species", "r²SCAN": -0.06, "HSE06": -0.13, "PBEsol": -0.03}, {"member": "HNMe2", "note": "2p3/2 of surface Ti bonded to 5 O, and to N of the species", "r²SCAN": -0.16, "HSE06": -0.23, "PBEsol": -0.12}], "agreement": {"margin": 0.1, "all methods": {"on_each_member's_sign": {"agree": 1, "disagree": 0, "too_close_to_tell": 1}, "on_each_pair's_order": {"agree": 0, "disagree": 0, "too_close_to_tell": 1}}, "HSE06 against r²SCAN": {"on_each_member's_sign": {"agree": 1, "disagree": 0, "too_close_to_tell": 1}, "on_each_pair's_order": {"agree": 0, "disagree": 0, "too_close_to_tell": 1}, "mean_difference": -0.07, "mean_absolute_difference_as_percent_of_the_mean_size": 63.6, "mean_absolute_difference_in_changes_between_members_as_percent_of_their_mean_size": null}, "PBEsol against r²SCAN": {"on_each_member's_sign": {"agree": 1, "disagree": 0, "too_close_to_tell": 1}, "on_each_pair's_order": {"agree": 0, "disagree": 0, "too_close_to_tell": 1}, "mean_difference": 0.035, "mean_absolute_difference_as_percent_of_the_mean_size": 31.8, "mean_absolute_difference_in_changes_between_members_as_percent_of_their_mean_size": null}}}]}